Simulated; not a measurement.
{"formula": "SnO", "space_group": "Cmce", "property": "vacancy", "of": {"defect": "O vacancy", "charge": 0}, "method": {"name": "r²SCAN+rVV10 supercell, relaxed in a fixed cell", "program": "dft", "known_error": "In 25 pure metals the vacancy's energy was 0.3 eV from the measured one on average and up to 1.1 eV off, and O's in twelve oxides 0.8 eV and up to 1.9; no alloy or metallic compound was checked, and of magnetic compounds only two oxides, whose O vacancies were 0.3 and 0.9 eV too high."}, "notes": ["It is in a supercell of 64 atoms that repeats every 10.3 Å.", "In the compound the chemical potential of O is at most its element's, and wherever it is lower, the vacancy costs less by as much.", "Only the neutral defect was calculated, though in a crystal with a gap a charged one may cost less.", "The values leave out spin–orbit coupling.", "The remaining notes are on the crystal's structure and ground state.", "The gap in r²SCAN+rVV10 is typically 20 to 30% too narrow, by our tests."], "caution": "Some of these results are doubtful; see the notes after them.", "values": {"formation_energy_with_its_atom_put_in_its_element_eV": 3.88, "the_same_with_no_atom_moved_eV": 4.11, "element_as": "O₂ molecules", "change_of_net_moment_muB": 0.0}, "structure": {"cell": {"a": 4.509, "b": 5.162, "c": 12.143}, "sites": [["Sn", "8f", 0, 0.1799, 0.1142], ["O", "8f", 0, 0.221, 0.9392]], "relaxed_in": "r²SCAN+rVV10", "starting_structure": "a calculated one from the Materials Project"}, "ground_state": {"method": "r²SCAN+rVV10", "program": "dft", "energy_above_hull_meV_per_atom": 191, "magnetic_order": "none"}, "notes_on_the_results": {"notes": ["Another defect let the crystal relax to a form that is 35 meV per atom lower, so the crystal is unstable at 0 K, and these numbers are for the undistorted form.", "A magnetic order or a slight distortion makes its O atoms unlike, and this is the cheapest that was calculated.", "Relaxing moves the nearest atoms: 4 Sn by between 0.24 Å inwards and 0.09 Å outwards.", "The crystal's gap in r²SCAN+rVV10 is 1.64 eV, and the vacancy leaves 2.0 electrons in it, about 0.5 eV above the valence band.", "A learned potential (PET-OMat) finds the crystal itself ready to distort, which may be its own error, so DFT started from the undistorted crystal. Other minima weren't looked for, and one may be lower. Also relaxed: another O, at the same energy (its largest move is Sn's 0.25 Å and its highest filled level lies about 0.5 eV above the valence band).", "The remaining notes are on the crystal's structure and ground state.", "The crystal's relaxation began in space group Cmc2_1 with 8 atoms in the primitive cell, and ended within 0.03 Å of the higher symmetry of space group Cmce.", "Another structure of this formula, a measured one (COD 1100021) in space group P4/nmm, lies 152 meV per atom below the crystal."]}, "run_times": {"this_property": ["The learned potential PET-OMat, relaxations of a supercell with a vacancy (63 atoms, 2 defect positions): 63 s on 16 vCPUs (Intel Xeon).", "r²SCAN+rVV10 relaxation in a fixed cell, 3 runs (6 k-points): from 37 s (64 atoms, 6 steps) to 46 s (63 atoms, 7 steps) on 16 vCPUs (AMD EPYC), summing to 2.1 min.", "r²SCAN+rVV10 single point, 7 runs (63 atoms): from 34 s (6 k-points, spin-polarised) to 57 s (3×3×3 k-mesh) on 16 vCPUs (AMD EPYC), summing to 4.9 min.", "r²SCAN+rVV10 single point, 2 runs (8 atoms): 7 s (48 k-points) and 12 s (216 k-points) on 4 vCPUs (AMD EPYC).", "Together these used 2.2 vCPU-hours.", "Its runs, timed or not, include those on the perfect crystal, but not any shared ones behind its element's energy."]}}